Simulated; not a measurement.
{"formula": "Ge2VI6", "space_group": "C2/m", "property": "Bader charges", "method": {"name": "r²SCAN+U+rVV10 (U = 1 eV on V), with Bader's analysis of the density", "program": "our DFT code", "known_error": "In our tests on over 100 crystals, our DFT code's and VASP's mean charges of an element differed by 0.01 e in the median, and by about 0.3 e at most, in perchlorates, where our DFT code's match a calculation with all the electrons."}, "notes": ["Sites are numbered by element in the order of the structure's list, and are given only where an element's atoms differ by 0.05 e or more.", "A Bader charge is not an oxidation state: in a salt it's usually smaller, and in an alloy it also counts how the atoms share the space.", "Our own script averages the atoms' charges, and gives any maximum of the density on a bond between two like atoms of a non-metal or metalloid to those atoms.", "The values leave out spin–orbit coupling.", "The remaining notes are on the crystal's structure and ground state.", "In our tests on five chlorides and bromides, the gap in r²SCAN with a U was up to 1.5 eV too narrow.", "r²SCAN+U+rVV10 can choose the wrong magnetic order, or give one to a crystal that really has none."], "caution": "The crystal's structure or ground state is in some doubt; see the notes after the results.", "structure": {"cell": {"a": 18.279, "b": 4.175, "c": 8.442, "beta": 103.68}, "sites": [["Ge", "4i", 0.333, 0, 0.6659], ["V", "2a", 0, 0, 0], ["I", "4i", 0.1618, 0, 0.0778], ["I", "4i", 0.1638, 0, 0.5859], ["I", "4i", 0.5006, 0, 0.7649]], "relaxed_in": "r²SCAN+U+rVV10 (U = 1 eV on V)", "starting_structure": "a calculated one from the Alexandria database"}, "values": {"mean_charges_e": {"Ge": 0.75, "V": 1.22, "I": -0.45}, "charges_of_unlike_sites_e": {"I1": -0.45, "I2": -0.37, "I3": -0.53}, "mean_basin_volumes_Å3": {"Ge": 19.0, "V": 13.6, "I": 43.5}}, "ground_state": {"method": "r²SCAN+U+rVV10", "program": "our DFT code", "energy_above_hull_meV_per_atom": 5, "magnetic_order": "ferromagnetic", "kind_of_order_is_decided_in_this_method": false}, "notes_on_the_results": {"notes": ["The remaining notes are on the crystal's structure and ground state.", "The magnetic order is undecided, since the lowest states are too close to rank with confidence.", "The gap depends on the order: in r²SCAN+U+rVV10 and on the same k-points, another state, with opposed spins and no net moment, has a gap that is 0.18 eV wider."]}, "run_times": {"this_property": ["Our DFT code, r²SCAN+U+rVV10 single point with Bader charges (9 atoms, 150 k-points, spin-polarised): 46 s on 16 vCPUs (Intel Xeon)."]}}